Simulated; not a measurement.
{"formula": "K4Zn2GeSi", "space_group": "Amm2", "property": "spin–orbit splittings at the band edges", "method": {"name": "r²SCAN with spin–orbit coupling", "program": "dft", "known_error": "In our tests on 11 semiconductors with no atom heavier than tellurium, r²SCAN's split-off energies were typically 5% under the measured ones (in Carrier and Wei, arXiv:cond-mat/0403409), while its gaps are usually too narrow, and its spin splittings have had only one test against measurement (Sakano et al., arXiv:1205.3005)."}, "notes": ["The bands, and so the gap, were made self-consistent with spin–orbit coupling, with no atom moved.", "Coordinates of k are in the reciprocal axes of the conventional cell."], "structure": {"cell": {"a": 6.067, "b": 10.425, "c": 7.776}, "sites": [["K", "4d", 0, 0.1679, 0], ["K", "4e", 0.5, 0.1685, 0.2875], ["Zn", "4c", 0.2518, 0, 0.6459], ["Ge", "2a", 0, 0, 0.4079], ["Si", "2b", 0.5, 0, 0.878]], "relaxed_in": "r²SCAN", "starting_structure": "a calculated one from the Open Quantum Materials Database"}, "values": {"r²SCAN_gap_without_the_coupling_eV": 0.53, "r²SCAN_gap_with_the_coupling_eV": 0.53, "valence_top_at": "zone-boundary point k = (0, 1, 0)", "conduction_bottom_at": "near k = (0, 0, 0.11)", "valence_spin_splitting_meV": 0, "valence_spin_splitting_coefficient_α_eV_Å": 0.05, "conduction_spin_splitting_meV": 0}, "ground_state": {"method": "r²SCAN", "program": "dft", "energy_above_hull_meV_per_atom": 0, "magnetic_order": "none"}, "notes_on_the_results": {"notes": ["Without the coupling, neither edge is a threefold level that lies clear of the other bands, so no split-off energy is given.", "Spins at the valence edge: the band's two branches lie within 1 meV of each other. Near the zone-boundary point k = (0, 1, 0) they part by 2αk, with a linear coefficient α of 0.05 eV Å along [0 1 0] and next to nothing across it. The spins keep mostly to one axis, along [1 0 0]. Their component along it makes up 100% of their squared length, with each direction of k weighted by its splitting squared. Rashba's pattern makes up 51% of the spins' squared length, with the same weights.", "Spins at the conduction edge: the band's two branches lie within 1 meV of each other. The edge lies 0.090 Å⁻¹ from Γ, where time reversal makes them meet, and 6.0 meV lower than the band there. That is more than the splitting, so the edge has been moved by something else, and no linear coefficient describes it.", "The remaining notes are on the crystal's structure and ground state.", "At its size, the gap in r²SCAN is typically 20 to 40% too narrow, by our tests, and can be under half the real one."]}, "run_times": {"this_property": ["r²SCAN+SOC single point with band energies (8 atoms, 72 k-points, with a search for the band edges over many further k-points): 45 s on 16 vCPUs (Intel Xeon)."]}}